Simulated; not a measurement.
{"formula": "BaAl2GeS6", "space_group": "P1", "property": "lattice thermal conductivity", "of": {"temperature_K": 600}, "method": {"name": "the phonons' Boltzmann equation with three-phonon, four-phonon and isotope scattering, and wave-like tunnelling between branches, on forces from r²SCAN", "program": "The DFT code, phono3py 4.13 and FourPhonon 1.3, with our own scripts for the force constants", "known_error": "In our test of r²SCAN near 300 K on 7 crystals with such strongly damped phonons, it was typically a factor of 1.4 from the measured value, and mostly too low."}, "notes": ["The crystal is taken as perfectly ordered, and any mixing of its elements on one kind of site, as in a solid solution, would usually lower the conductivity, and greatly if their masses differ widely.", "The conductivity is a mean over directions, for the perfect lattice as it is at 0 K, whether or not that survives to this temperature.", "The force constants were fitted to the forces in 296 randomly displaced supercells, with Born charges found by perturbation theory with r²SCAN.", "The strongest bonds set the cubic forces' share, which says little of a loosely held atom.", "The carriers' medians are weighted by the heat that each mode carries, and that of the free path needn't be the product of the other two. These medians follow whichever modes still carry the heat, so more scattering can raise them.", "Branches are counted from the lowest at each wavevector.", "The phonons' mesh has 1,089 wavevectors, and a listed mode's share of the heat is that of all its equivalent wavevectors together. The modes nearest Γ also stand for the longer waves that the mesh misses, so their shares, and those of the lowest frequencies, depend on the mesh. The four-phonon rates are sampled at random, so the lifetime and share of a mode that is scattered mostly that way can be far off.", "Tunnelling between branches is in the conductivity, and is left out of the shares of the heat and of the medians.", "Wavevectors q are in the reciprocal axes of the conventional cell.", "The remaining notes are on the crystal's structure and ground state.", "The gap in r²SCAN is typically 20 to 30% too narrow, by our tests."], "caution": "Some of these results are doubtful; see the notes after them.", "values": {"conductivity_W_per_m_K": 0.61, "conductivity_by_axis_W_per_m_K": {"a": 0.59, "b": 0.59, "c": 0.62}, "principal_conductivities_W_per_m_K": [0.55, 0.61, 0.66], "isotopically_pure_conductivity_W_per_m_K": 0.61, "conductivity_in_100_nm_grains_W_per_m_K": 0.57, "conductivity_by_axis_within_one_100_nm_grain_W_per_m_K": {"a": 0.55, "b": 0.55, "c": 0.58}, "frequency_below_which_heat_is_carried_in_100_nm_grains_cm-1": {"50%": 46, "90%": 332}, "percent_of_heat_by_the_lowest_three_branches_in_100_nm_grains": 54, "lattice_thermal_diffusivity_mm2_per_s": 0.36, "isochoric_heat_capacity_MJ_per_m3_K": 1.69, "heat_carriers": {"median_free_path_nm": 3.6, "median_speed_km_per_s": 1.8, "median_lifetime_ps": 1.9, "percent_of_heat_capacity_that_carries_half_the_heat": 0.95}, "frequency_below_which_heat_is_carried_cm-1": {"50%": 39, "90%": 228}, "percent_of_heat_by_frequency_cm-1": {"0 to 50": 57, "50 to 100": 13, "100 to 150": 7, "150 to 200": 10, "200 to 250": 4, "250 to 300": 0, "300 to 350": 2, "350 to 400": 1, "400 to 450": 3, "over 450": 3}, "percent_of_heat_by_branch": {"1": 21, "2": 18, "3": 19, "4": 5, "5": 5, "6": 2, "7 to 30": 31}, "modes_that_carry_the_most_heat": [{"branch": 3, "at": "q = (0, 1/11, 0)", "equivalent_wavevectors": 2, "frequency_cm-1": 24, "speed_km_per_s": 4.6, "lifetime_ps": 10, "percent_of_heat": 2.9}, {"branch": 3, "at": "q = (0, 0, 1/9)", "equivalent_wavevectors": 2, "frequency_cm-1": 27, "speed_km_per_s": 4.2, "lifetime_ps": 6.8, "percent_of_heat": 2.0}, {"branch": 2, "at": "q = (1/11, −1/11, 0)", "equivalent_wavevectors": 2, "frequency_cm-1": 17, "speed_km_per_s": 2.9, "lifetime_ps": 16, "percent_of_heat": 1.9}, {"branch": 1, "at": "q = (0, 1/11, −1/9)", "equivalent_wavevectors": 2, "frequency_cm-1": 12, "speed_km_per_s": 2.1, "lifetime_ps": 26, "percent_of_heat": 1.8}, {"branch": 3, "at": "q = (1/11, 0, 0)", "equivalent_wavevectors": 2, "frequency_cm-1": 24, "speed_km_per_s": 4.5, "lifetime_ps": 6.4, "percent_of_heat": 1.8}, {"branch": 3, "at": "q = (1/11, 0, −1/9)", "equivalent_wavevectors": 2, "frequency_cm-1": 27, "speed_km_per_s": 4.0, "lifetime_ps": 5.7, "percent_of_heat": 1.4}, {"branch": 2, "at": "q = (1/11, 0, 0)", "equivalent_wavevectors": 2, "frequency_cm-1": 13, "speed_km_per_s": 2.9, "lifetime_ps": 11, "percent_of_heat": 1.2}, {"branch": 3, "at": "q = (0, 1/11, −1/9)", "equivalent_wavevectors": 2, "frequency_cm-1": 31, "speed_km_per_s": 4.1, "lifetime_ps": 4.7, "percent_of_heat": 1.2}], "heat_capacity_weighted_anharmonic_linewidth_percent_of_frequency": 5.7, "cubic_forces_at_classical_thermal_displacements_percent_of_harmonic": 23, "four_phonon_percent_of_heat_carrying_phonons_scattering": 25, "tunnelling_percent_of_conductivity": 36}, "structure": {"cell": {"a": 6.237, "b": 6.273, "c": 6.379, "alpha": 99.54, "beta": 102.23, "gamma": 99.3}, "sites": [["Ba", "1a", 0, 0, 0], ["Al", "1a", 0.2039, 0.4771, 0.5888], ["Al", "1a", 0.4669, 0.6142, 0.1742], ["Ge", "1a", 0.6193, 0.1909, 0.4481], ["S", "1a", 0.1377, 0.5661, 0.2599], ["S", "1a", 0.2957, 0.1409, 0.5404], ["S", "1a", 0.4289, 0.7396, 0.8628], ["S", "1a", 0.5686, 0.2819, 0.1229], ["S", "1a", 0.7464, 0.8777, 0.4145], ["S", "1a", 0.8879, 0.4154, 0.7156]], "relaxed_in": "r²SCAN", "starting_structure": "a guess, made by putting other elements into another crystal's structure, and relaxing or resizing it with learned potentials"}, "ground_state": {"method": "r²SCAN", "program": "dft", "energy_above_hull_meV_per_atom": 6, "magnetic_order": "none"}, "notes_on_the_results": {"notes": ["The direction of the lowest principal value lies 39° from b.", "The conductivity would be 23% higher without four-phonon scattering, and unchanged in the relaxation-time approximation.", "Our own correction for the longest sound waves, which phono3py's mesh samples poorly, gives 8% of the conductivity.", "The grains' walls are taken to scatter every phonon. The conductivity in grains includes 0.22 W/(m K) of tunnelling, which was calculated again with the walls' scattering added to the modes' widths. The values by axis within one grain include tunnelling.", "Tunnelling isn't calculated again for the mean values without four-phonon scattering and with one isotope of each element, but is held at 0.22 W/(m K).", "By the fitted force constants, the lowest optical mode at Γ is 54 cm⁻¹, moving the atoms mostly along b, with 69% of its kinetic energy on Ba, 17% on S and 10% on Ge; and the lowest mode of the waves that double the cell, at q = (0, 0, 1/2), is 33 cm⁻¹, moving the atoms mostly along a, with 62% of its kinetic energy on Ba, 22% on S and 11% on Ge. Under 40 cm⁻¹ the fit can be off by tens of cm⁻¹, and can hide a weak instability. A mode can be low because its atoms are heavy, so these shares needn't show which atom is held most loosely.", "At 600 K its phonons are strongly damped. Heat then also shifts their frequencies, which is left out, and can change the value by a third or more.", "A separate calculation of its harmonic spectrum, by frozen waves, found no imaginary mode at its own wavevectors."]}, "run_times": {"this_property": ["Drawing of randomly displaced supercells: 3 s on 4 vCPUs (AMD EPYC).", "r²SCAN single point, 182 runs: from 4 s (40 atoms, 9 k-points) to 16 s (50 atoms, 16 k-points) on 16 vCPUs (AMD EPYC), summing to 28 min.", "r²SCAN single point, 118 runs: from 13 s (30 atoms, 2×2×2 k-mesh) to 29 s (30 atoms, 12 k-points) on 4 vCPUs (AMD EPYC), summing to 36 min.", "r²SCAN DFPT permittivity and Born charges with their ground state (10 atoms, 48 k-points, further k-points of its own for the field's response): 22 s on 16 vCPUs (AMD EPYC).", "phono3py and FourPhonon, phonon Boltzmann transport with three-phonon scattering and randomly sampled four-phonon processes, after a fit of force constants to given forces (10 atoms, 1,089 three-phonon q-points): 20 min on 16 vCPUs (AMD EPYC).", "Together these used 15 vCPU-hours."]}}